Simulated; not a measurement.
{"formula": "CsYCdCl6", "space_group": "P312", "property": "refractive index and optical absorption", "method": {"name": "r²SCAN+rVV10 by independent particles, moved to HSE06's gap, without excitons, local fields, phonons or spin–orbit coupling", "program": "dft", "known_error": "In our tests on 54 crystals with direct gaps over 1.2 eV, it missed the refractive index measured below the gap by 3% on average, while Abbe numbers were about a quarter too high, and absorption near the edge was often only half the measured."}, "notes": ["The onsets rest on HSE06's gap, which is too narrow in such halides, and leave out excitons, which lower a real edge and so take back part of that error. In our tests on five, that gap lay from 1.5 eV under the measured edge of absorption to 0.3 above it.", "The remaining notes are on the crystal's structure and ground state.", "The gap of a halide in r²SCAN+rVV10 is typically 25 to 35% too narrow, by our tests."], "values": {"refractive_index_at_long_wavelengths": 1.65, "electronic_permittivity": 2.72, "refractive_index_at_589_nm": 1.67, "birefringence_at_long_wavelengths": 0.007, "birefringence_at_589_nm": 0.008, "abbe_number": 40, "onset_of_direct_absorption_at_1_per_μm_eV": 5.84, "onset_above_band_gap_eV": 0.17, "onset_of_direct_absorption_at_10_per_μm_eV": 6.21, "direct_absorption_at_589_nm_per_μm": 0, "efficiency_of_an_ideal_solar_cell_0.5_μm_thick_by_direct_absorption_percent": 0.0}, "structure": {"cell": {"a": 6.851, "c": 7.595}, "sites": [["Cs", "1a", 0, 0, 0], ["Y", "1d", "1/3", "2/3", 0.5], ["Cd", "1f", "2/3", "1/3", 0.5], ["Cl", "6l", -0.001, 0.3749, 0.2994]], "relaxed_in": "r²SCAN+rVV10", "starting_structure": "a calculated one from the Alexandria database"}, "ground_state": {"method": "r²SCAN+rVV10", "program": "dft", "energy_above_hull_meV_per_atom": 42, "magnetic_order": "none"}, "notes_on_the_results": {"notes": ["Every transition is moved up by 0.83 eV, which makes the least direct gap 5.68 eV, as in HSE06. That is also its band gap, to within 0.02 eV.", "The transition across r²SCAN+rVV10's least direct gap, at Γ, is weak: its Kane energy 2|p|²/m is 0.32 eV, as a mean over polarisations (0.48 across c and 0.00 along c). That is summed over the 2 transitions within about 0.03 eV of the lowest. The first transition at that point whose mean Kane energy is 1 eV or more lies 0.34 eV higher.", "Some polarisation reaches 1 per μm at 5.78 eV, and at 6.10 eV all of them do, a spread of 0.32 eV. By axis, it is first reached at 5.78 eV across c and 6.10 eV along c.", "Up to 13 eV, the mean ε₂, smoothed by 0.1 eV, has peaks of 2.1 at 6.5 eV, 2.9 at 7.3 eV, 2.7 at 8.0 eV and 4.1 at 9.2 eV."]}, "run_times": {"this_property": ["HSE06 single point with band energies (9 atoms, 3×3×3 k-mesh, bands at 5 k-points): 49 s on 16 vCPUs (Intel Xeon).", "r²SCAN+rVV10 single point with independent-particle optics (9 atoms, 4×4×4 k-mesh, 100 bands, k·p interpolation between the k-points): 51 s on 4 vCPUs (Intel Xeon).", "r²SCAN+rVV10 single point with independent-particle optics (9 atoms, 4×4×4 k-mesh, 1 k-point for the optics, 34 empty bands): 34 s on 4 vCPUs (Intel Xeon).", "Together these used 19 vCPU-minutes."]}}